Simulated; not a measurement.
{"material": "β-AlIn₀.₂₅Ga₀.₇₅O₃/β-In₀.₂₅Ga₁.₇₅O₃ on β-Ga₂O₃(001)", "family": "junctions of β-Ga₂O₃'s alloys", "design": {"substrate": "beta-Ga2O3", "face": "001", "first": "beta-AlIn0.25Ga0.75O3", "second": "beta-In0.25Ga1.75O3"}, "junction": "β-AlIn₀.₂₅Ga₀.₇₅O₃/β-In₀.₂₅Ga₁.₇₅O₃ on β-Ga₂O₃(001)", "structure": "β-gallia", "substrate": "β-Ga₂O₃", "face": "(001)", "method": {"program": "dft", "version": "0.2.0 for most permittivities and relaxations of superlattices", "settings": "PAW at 520 eV. Each layer is relaxed in r²SCAN as a strained bulk crystal. Its band edges are those of a dielectric-dependent hybrid, which is PBE0 with its share of exact exchange set once to the inverse of the layer's electronic permittivity in r²SCAN. r²SCAN adds the shifts from a finer k-mesh and from spin–orbit coupling. The potentials at the atoms of an r²SCAN superlattice line up the two layers, whose middles are held while the interfaces relax, and the barriers are the mean of its two interfaces'."}, "check_against_measurements": {"summary": "The barrier for electrons was compared with 10 measured junctions of β-(Al,Ga)₂O₃ on β-Ga₂O₃ (Bhuiyan et al., 2020, 2021 and 2023; Wakabayashi et al., 2018), each a valence offset from photoemission plus measured gaps, with up to 52% Al, which was rounded to eighths. Its mean error was 0.07 eV in a value and 0.12 eV in a change between two junctions, but nine of the ten come from one laboratory and are uncertain by 0.15 to 0.2 eV, and four are on (100), which isn't offered here since its calculated value depends by up to 0.2 eV on where the alloy's cell is cut. The barrier for holes, on which the type of alignment rests, failed its check, and the face's effect, alloys with In or more Al, other substrates and the gaps are unchecked.", "properties": {"barrier for electrons": {"bar": "met", "least_change_taken_as_resolved": "0.2 eV"}}, "failed": {"barrier for holes": "an error in a change of 0.133 eV, against a bar of 0.06 and 0.125 for predicting no change"}}, "warnings": "An alloy is one small ordered cell, the interfaces are undoped, and the atoms don't vibrate. Whether a layer could be grown, or would relax its strain, separate or take another structure, is untested.", "definitions": "The barrier for electrons is the second layer's conduction edge less the first's, and that for holes is the first's valence edge less the second's. Of the four methods, the last is the result, and the only one that the check against measurements speaks of. The substrate only sets the lattice in the plane. Strain is positive under tension, against a lattice that in an alloy is interpolated linearly between calculated ones.", "barriers_from_the_first_layer_into_the_second_eV": {"r²SCAN": {"electrons": -0.638, "holes": 0.096}, "HSE06": {"electrons": -0.584, "holes": 0.071}, "dielectric-dependent hybrid": {"electrons": -0.701, "holes": -0.142}, "that hybrid with spin–orbit coupling": {"electrons": -0.701, "holes": -0.143}}, "calculated_alignment": "straddling (type I)", "layers": [{"material": "β-AlIn₀.₂₅Ga₀.₇₅O₃", "is_an_ordered_model_of_an_alloy": true, "strains_along_the_cell_vectors_in_the_plane_percent": [0.34, 0.6], "principal_strains_in_the_plane_percent": [0.34, 0.6], "strain_along_the_growth_percent": 0.02, "mean_bonds_A": {"In–O": 2.133, "Al–O": 1.958, "Ga–O in tetrahedra": 1.843, "Al–O in tetrahedra": 1.798}, "electronic_permittivity_r2scan": 3.4, "share_of_exact_exchange": 0.294, "orbitals_of_the_edges_r2scan": {"valence": {"O 2p": 0.98, "Al 3p": 0.007}, "conduction": {"O 2s": 0.285, "O 2p": 0.09, "In 5s": 0.163, "Al 3s": 0.141, "Al 3p": 0.008, "Ga 4s": 0.298, "Ga 4p": 0.011}}, "gap_eV": {"r²SCAN": 3.428, "HSE06": 4.528, "dielectric-dependent hybrid": 5.705, "that hybrid with spin–orbit coupling": 5.706}, "structure_before_relaxing_A": {"symbols": ["O", "O", "O", "O", "O", "O", "O", "O", "O", "O", "O", "O", "In", "Al", "Al", "Al", "Ga", "Ga", "Al", "Ga"], "cell": [[12.254, 0.0, 0.0], [0.0, 3.039, 0.0], [-1.336968, 0.0, 5.59338]], "positions": [[1.874844, 0.0, 0.615272], [8.001844, 1.5195, 0.615272], [5.734383, 0.0, 1.437499], [11.861383, 1.5195, 1.437499], [9.549803, 0.0, 2.444307], [3.422803, 1.5195, 2.444307], [1.367229, 0.0, 3.149073], [7.494229, 1.5195, 3.149073], [5.182649, 0.0, 4.155881], [-0.944351, 1.5195, 4.155881], [9.042189, 0.0, 4.978108], [2.915189, 1.5195, 4.978108], [7.667832, 0.0, 1.756321], [1.540832, 1.5195, 1.756321], [3.2492, 0.0, 3.837059], [9.3762, 1.5195, 3.837059], [10.877062, 0.0, 1.146643], [4.750062, 1.5195, 1.146643], [0.039971, 0.0, 4.446737], [6.166971, 1.5195, 4.446737]]}, "structure_after_relaxing_A": {"symbols": ["O", "O", "O", "O", "O", "O", "O", "O", "O", "O", "O", "O", "In", "Al", "Al", "Al", "Ga", "Ga", "Al", "Ga"], "cell": [[12.254, 0.0, 0.0], [0.0, 3.039, 0.0], [-1.364949, 0.0, 5.610081]], "positions": [[1.808498, -0.0, 0.628786], [8.062343, 1.5195, 0.449334], [5.549561, -0.0, 1.362274], [11.947507, 1.5195, 1.499186], [9.696151, 0.0, 2.585628], [3.280902, 1.5195, 2.424053], [1.323047, 0.0, 3.18944], [7.573299, 1.5195, 3.324732], [5.024516, -0.0, 4.069079], [-0.863405, 1.5195, 4.240755], [9.226523, 0.0, 5.025425], [2.862748, 1.5195, 4.87673], [7.638249, 0.0, 1.789975], [1.497318, 1.5195, 1.775201], [3.146693, -0.0, 3.775803], [9.518249, 1.5195, 3.940424], [10.962778, 0.0, 1.209704], [4.560735, 1.5195, 1.061605], [0.041954, 0.0, 4.493204], [6.032838, 1.5195, 4.379474]]}}, {"material": "β-In₀.₂₅Ga₁.₇₅O₃", "is_an_ordered_model_of_an_alloy": true, "strains_along_the_cell_vectors_in_the_plane_percent": [-1.46, -1.52], "principal_strains_in_the_plane_percent": [-1.52, -1.46], "strain_along_the_growth_percent": 1.17, "mean_bonds_A": {"In–O": 2.132, "Ga–O": 1.998, "Ga–O in tetrahedra": 1.841}, "electronic_permittivity_r2scan": 3.8, "share_of_exact_exchange": 0.263, "orbitals_of_the_edges_r2scan": {"valence": {"O 2p": 0.981, "Ga 4p": 0.006, "Ga 3d": 0.006}, "conduction": {"O 2s": 0.312, "O 2p": 0.015, "In 5s": 0.109, "Ga 4s": 0.548, "Ga 4p": 0.015}}, "gap_eV": {"r²SCAN": 2.886, "HSE06": 4.015, "dielectric-dependent hybrid": 4.862, "that hybrid with spin–orbit coupling": 4.863}, "structure_before_relaxing_A": {"symbols": ["O", "O", "O", "O", "O", "O", "O", "O", "O", "O", "O", "O", "In", "Ga", "Ga", "Ga", "Ga", "Ga", "Ga", "Ga"], "cell": [[12.254, 0.0, 0.0], [0.0, 3.039, 0.0], [-1.362959, 0.0, 5.754953]], "positions": [[1.871985, 0.0, 0.633045], [7.998985, 1.5195, 0.633045], [5.727704, 0.0, 1.479023], [11.854704, 1.5195, 1.479023], [9.538445, 0.0, 2.514914], [3.411445, 1.5195, 2.514914], [1.352596, 0.0, 3.240038], [7.479596, 1.5195, 3.240038], [5.163338, 0.0, 4.27593], [-0.963662, 1.5195, 4.27593], [9.019057, 0.0, 5.121908], [2.892057, 1.5195, 5.121908], [7.659671, 0.0, 1.807055], [1.532671, 1.5195, 1.807055], [3.23137, 0.0, 3.947898], [9.35837, 1.5195, 3.947898], [10.871733, 0.0, 1.179765], [4.744733, 1.5195, 1.179765], [0.019308, 0.0, 4.575187], [6.146308, 1.5195, 4.575187]]}, "structure_after_relaxing_A": {"symbols": ["O", "O", "O", "O", "O", "O", "O", "O", "O", "O", "O", "O", "In", "Ga", "Ga", "Ga", "Ga", "Ga", "Ga", "Ga"], "cell": [[12.254, 0.0, 0.0], [0.0, 3.039, 0.0], [-1.348804, 0.0, 5.770142]], "positions": [[1.914232, -0.0, 0.655582], [8.081377, 1.5195, 0.494551], [5.555045, -0.0, 1.369079], [11.887179, 1.5195, 1.488186], [9.664921, 0.0, 2.616802], [3.373183, 1.5195, 2.511165], [1.341312, -0.0, 3.234414], [7.525289, 1.5195, 3.375339], [5.130381, -0.0, 4.235739], [-0.883006, 1.5195, 4.35643], [9.134903, -0.0, 5.192233], [2.839735, 1.5195, 5.059643], [7.617232, -0.0, 1.838399], [1.504669, 1.5195, 1.83345], [3.221014, 0.0, 3.899001], [9.467728, 1.5195, 4.037418], [10.899657, -0.0, 1.215373], [4.568241, 1.5195, 1.082777], [0.099043, -0.0, 4.63752], [6.109826, 1.5195, 4.568321]]}}], "superlattice": {"thicknesses_A": {"β-AlIn₀.₂₅Ga₀.₇₅O₃": 14.0, "β-In₀.₂₅Ga₁.₇₅O₃": 14.4}, "atoms_held": [1, 4, 7, 10, 13, 16, 19, 21, 23, 25, 26, 28, 31, 34, 37, 39, 41, 44, 46, 48, 51, 53, 54, 56, 58, 60, 63, 66, 69, 72, 75, 78, 80, 82, 85, 88, 91, 93, 95, 98], "structure_before_relaxing_A": {"symbols": ["O", "O", "O", "O", "O", "O", "O", "O", "O", "O", "O", "O", "O", "O", "O", "O", "O", "O", "O", "O", "O", "O", "O", "O", "O", "O", "O", "O", "O", "O", "In", "In", "In", "Al", "Al", "Al", "Al", "Al", "Al", "Al", "Ga", "Ga", "Ga", "Ga", "Ga", "Ga", "Al", "Al", "Ga", "Ga", "O", "O", "O", "O", "O", "O", "O", "O", "O", "O", "O", "O", "O", "O", "O", "O", "O", "O", "O", "O", "O", "O", "O", "O", "O", "O", "O", "O", "O", "O", "In", "In", "Ga", "Ga", "Ga", "Ga", "Ga", "Ga", "Ga", "Ga", "Ga", "Ga", "Ga", "Ga", "Ga", "Ga", "Ga", "Ga", "Ga", "Ga"], "cell": [[12.254, 0.0, 0.0], [0.0, 3.039, 0.0], [5.469618, 0.0, 28.450558]], "positions": [[1.808498, 0.0, 0.628786], [12.697549, 0.0, 6.238867], [11.3326, 0.0, 11.848948], [8.062343, 1.5195, 0.449334], [6.697394, 1.5195, 6.059415], [5.332445, 1.5195, 11.669496], [5.549561, 0.0, 1.362274], [4.184612, 0.0, 6.972355], [2.819663, 0.0, 12.582436], [11.947507, 1.5195, 1.499186], [10.582558, 1.5195, 7.109267], [9.217609, 1.5195, 12.719348], [9.696151, 0.0, 2.585628], [8.331202, 0.0, 8.195709], [6.966253, 0.0, 13.80579], [3.280902, 1.5195, 2.424053], [1.915953, 1.5195, 8.034134], [12.805004, 1.5195, 13.644215], [1.323047, 0.0, 3.18944], [12.212098, 0.0, 8.799521], [7.573299, 1.5195, 3.324732], [6.20835, 1.5195, 8.934813], [5.024516, 0.0, 4.069079], [3.659567, 0.0, 9.67916], [11.390595, 1.5195, 4.240755], [10.025646, 1.5195, 9.850836], [9.226523, 0.0, 5.025425], [7.861574, 0.0, 10.635506], [2.862748, 1.5195, 4.87673], [13.751799, 1.5195, 10.486811], [7.638249, 0.0, 1.789975], [6.2733, 0.0, 7.400056], [4.908351, 0.0, 13.010137], [1.497318, 1.5195, 1.775201], [12.386369, 1.5195, 7.385282], [11.02142, 1.5195, 12.995363], [3.146693, 0.0, 3.775803], [14.035744, 0.0, 9.385884], [9.518249, 1.5195, 3.940424], [8.1533, 1.5195, 9.550505], [10.962778, 0.0, 1.209704], [9.597829, 0.0, 6.819785], [8.23288, 0.0, 12.429866], [4.560735, 1.5195, 1.061605], [3.195786, 1.5195, 6.671686], [14.084837, 1.5195, 12.281767], [12.295954, 0.0, 4.493204], [10.931005, 0.0, 10.103285], [6.032838, 1.5195, 4.379474], [4.667889, 1.5195, 9.989555], [10.081457, 0.0, 17.565855], [8.732653, 0.0, 23.335997], [3.994602, 1.5195, 17.404824], [14.899798, 1.5195, 23.174966], [13.72227, 0.0, 18.279352], [12.373466, 0.0, 24.049494], [7.800404, 1.5195, 18.398459], [6.4516, 1.5195, 24.168601], [5.578146, 0.0, 19.527075], [16.483342, 0.0, 25.297217], [11.540408, 1.5195, 19.421438], [10.191604, 1.5195, 25.19158], [10.857341, 0.0, 14.374545], [9.508537, 0.0, 20.144687], [8.159733, 0.0, 25.914829], [4.787318, 1.5195, 14.51547], [15.692514, 1.5195, 20.285612], [14.34371, 1.5195, 26.055754], [14.64641, 0.0, 15.37587], [13.297606, 0.0, 21.146012], [11.948802, 0.0, 26.916154], [8.633023, 1.5195, 15.496561], [7.284219, 1.5195, 21.266703], [5.935415, 1.5195, 27.036845], [6.396932, 0.0, 16.332364], [5.048128, 0.0, 22.102506], [15.953324, 0.0, 27.872648], [12.355764, 1.5195, 16.199774], [11.00696, 1.5195, 21.969916], [9.658156, 1.5195, 27.740058], [15.784457, 0.0, 18.748672], [14.435653, 0.0, 24.518814], [9.671894, 1.5195, 18.743723], [8.32309, 1.5195, 24.513865], [12.737043, 0.0, 15.039132], [11.388239, 0.0, 20.809274], [10.039435, 0.0, 26.579416], [6.729757, 1.5195, 15.177549], [5.380953, 1.5195, 20.947691], [16.286149, 1.5195, 26.717833], [6.812882, 0.0, 18.125646], [5.464078, 0.0, 23.895788], [12.735466, 1.5195, 17.99305], [11.386662, 1.5195, 23.763192], [9.615072, 0.0, 15.777651], [8.266268, 0.0, 21.547793], [6.917464, 0.0, 27.317935], [3.371855, 1.5195, 15.708452], [14.277051, 1.5195, 21.478594], [12.928247, 1.5195, 27.248736]]}, "structure_after_relaxing_A": {"symbols": ["O", "O", "O", "O", "O", "O", "O", "O", "O", "O", "O", "O", "O", "O", "O", "O", "O", "O", "O", "O", "O", "O", "O", "O", "O", "O", "O", "O", "O", "O", "In", "In", "In", "Al", "Al", "Al", "Al", "Al", "Al", "Al", "Ga", "Ga", "Ga", "Ga", "Ga", "Ga", "Al", "Al", "Ga", "Ga", "O", "O", "O", "O", "O", "O", "O", "O", "O", "O", "O", "O", "O", "O", "O", "O", "O", "O", "O", "O", "O", "O", "O", "O", "O", "O", "O", "O", "O", "O", "In", "In", "Ga", "Ga", "Ga", "Ga", "Ga", "Ga", "Ga", "Ga", "Ga", "Ga", "Ga", "Ga", "Ga", "Ga", "Ga", "Ga", "Ga", "Ga"], "cell": [[12.254, 0.0, 0.0], [0.0, 3.039, 0.0], [5.469618, 0.0, 28.450558]], "positions": [[1.848178, -0.0, 0.693092], [12.697549, 0.0, 6.238867], [11.339105, 0.0, 11.832572], [8.087873, 1.5195, 0.448736], [6.697394, 1.5195, 6.059415], [5.322071, 1.5195, 11.674878], [5.549591, 0.0, 1.342054], [4.184612, 0.0, 6.972355], [2.819626, -0.0, 12.588843], [11.951985, 1.5195, 1.467027], [10.582558, 1.5195, 7.109267], [9.215718, 1.5195, 12.727232], [9.701305, 0.0, 2.583699], [8.331202, 0.0, 8.195709], [6.944384, 0.0, 13.78925], [3.290937, 1.5195, 2.446631], [1.915953, 1.5195, 8.034134], [12.821554, 1.5195, 13.621506], [1.321759, -0.0, 3.196347], [12.212098, 0.0, 8.799521], [7.571771, 1.5195, 3.318162], [6.20835, 1.5195, 8.934813], [5.029547, 0.0, 4.066533], [3.659567, 0.0, 9.67916], [11.393952, 1.5195, 4.232041], [10.025646, 1.5195, 9.850836], [9.226523, 0.0, 5.025425], [7.864737, 0.0, 10.636281], [2.862748, 1.5195, 4.87673], [13.756661, 1.5195, 10.481512], [7.640031, 0.0, 1.78291], [6.2733, 0.0, 7.400056], [4.895683, -0.0, 13.018351], [1.497298, 1.5195, 1.810317], [12.386369, 1.5195, 7.385282], [11.028444, 1.5195, 12.976824], [3.156868, -0.0, 3.783309], [14.035744, 0.0, 9.385884], [9.518966, 1.5195, 3.938267], [8.1533, 1.5195, 9.550505], [10.955297, 0.0, 1.193964], [9.597829, 0.0, 6.819785], [8.232785, -0.0, 12.436604], [4.55062, 1.5195, 1.066404], [3.195786, 1.5195, 6.671686], [14.100544, 1.5195, 12.273635], [12.295954, 0.0, 4.493204], [10.929377, 0.0, 10.097485], [6.032838, 1.5195, 4.379474], [4.667475, 1.5195, 9.994629], [10.089534, 0.0, 17.568821], [8.732653, 0.0, 23.335997], [3.979248, 1.5195, 17.404638], [14.899798, 1.5195, 23.174966], [13.72227, 0.0, 18.279352], [12.372313, -0.0, 24.054792], [7.800404, 1.5195, 18.398459], [6.449224, 1.5195, 24.165731], [5.578146, 0.0, 19.527075], [16.483766, 0.0, 25.295166], [11.540408, 1.5195, 19.421438], [10.186283, 1.5195, 25.187754], [10.853333, 0.0, 14.345007], [9.508537, 0.0, 20.144687], [8.151159, -0.0, 25.914403], [4.789074, 1.5195, 14.54775], [15.692514, 1.5195, 20.285612], [14.345736, 1.5195, 26.045552], [14.6173, -0.0, 15.37959], [13.297606, 0.0, 21.146012], [11.931507, 0.0, 26.903238], [8.639985, 1.5195, 15.528698], [7.284219, 1.5195, 21.266703], [5.943976, 1.5195, 27.028402], [6.392269, -0.0, 16.349682], [5.048128, 0.0, 22.102506], [15.97029, 0.0, 27.865966], [12.338, 1.5195, 16.196675], [11.00696, 1.5195, 21.969916], [9.629607, 1.5195, 27.730125], [15.784457, 0.0, 18.748672], [14.437613, 0.0, 24.511794], [9.671894, 1.5195, 18.743723], [8.316646, 1.5195, 24.510503], [12.707417, -0.0, 15.032145], [11.388239, 0.0, 20.809274], [10.023705, 0.0, 26.567244], [6.739017, 1.5195, 15.206565], [5.380953, 1.5195, 20.947691], [16.296494, 1.5195, 26.707929], [6.817356, -0.0, 18.133951], [5.464078, 0.0, 23.895788], [12.733007, 1.5195, 17.989482], [11.386662, 1.5195, 23.763192], [9.634508, 0.0, 15.772019], [8.266268, 0.0, 21.547793], [6.92078, -0.0, 27.335231], [3.350348, 1.5195, 15.7109], [14.277051, 1.5195, 21.478594], [12.915073, 1.5195, 27.21238]]}}, "run_times": ["r²SCAN relaxation of a strained layer in the DFT code (20 atoms): 57 s on 16 vCPUs (Intel Xeon).", "r²SCAN bands and permittivity of a strained layer in the DFT code (20 atoms): 188 s on 16 vCPUs (AMD EPYC).", "r²SCAN, HSE06, dielectric-dependent hybrid and spin–orbit levels of a strained layer in the DFT code (20 atoms): 96 s on 16 vCPUs (AMD EPYC).", "r²SCAN relaxation of a strained layer in the DFT code (20 atoms): 48 s on 16 vCPUs (AMD EPYC).", "r²SCAN bands and permittivity of a strained layer in the DFT code (20 atoms): 403 s on 16 vCPUs (AMD EPYC).", "r²SCAN, HSE06, dielectric-dependent hybrid and spin–orbit levels of a strained layer in the DFT code (20 atoms): 144 s on 16 vCPUs (Intel Xeon).", "r²SCAN relaxation of the superlattice (100 atoms): 93 s on 16 vCPUs (Intel Xeon)."]}